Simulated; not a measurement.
{"formula": "CeNiSn", "space_group": "P6_3/mmc", "property": "magnetic moments under pressure", "method": {"name": "r²SCAN, from cells of slightly less and more volume with the shape and atoms relaxed, at 0 K", "program": "dft", "known_error": "In our tests of r²SCAN on three strongly magnetic metals, the net moment's fall with pressure was within 12% of the measured one in two of them, but three times too small in YFe₂, and in 29 crystals whose d ln m/d ln V was 1 or more, another meta-GGA found no magnetic order in half, and typically differed by a factor of two in the rest."}, "notes": ["The values leave out spin–orbit coupling.", "The remaining notes are on the crystal's structure and ground state.", "A real form can lie above another if it is made at high pressure or temperature. DFT can also misrank two forms, as r²SCAN puts rutile above anatase, and hcp Co above bcc.", "r²SCAN leaves the 4f electron of trivalent Ce at the Fermi level, which can make an insulator a metal. A partly filled 4f shell has several states in r²SCAN, and a calculation can end in one that is up to 0.1 eV per atom above the lowest.", "r²SCAN can give a metal moments that are too large, or that the real one lacks, and can choose the wrong order."], "values": {"log_moment_slope_with_log_volume": 1.09, "hydrostatic_bulk_modulus_GPa": 63.9}, "structure": {"cell": {"a": 4.525, "c": 7.622}, "sites": [["Ce", "2a", 0, 0, 0], ["Ni", "2c", "1/3", "2/3", 0.25], ["Sn", "2d", "1/3", "2/3", 0.75]], "relaxed_in": "r²SCAN", "starting_structure": "a calculated one from the Materials Project"}, "ground_state": {"method": "r²SCAN", "program": "dft", "energy_above_hull_meV_per_atom": 80, "magnetic_order": "antiferromagnetic"}, "notes_on_the_results": {"notes": ["With 2% less and more volume (steps of 0.02 in ln V), and the shape and atoms relaxed, in the same magnetic order, the pressure changes by +1.33 and −1.23 GPa, which is a bulk modulus of 63.9 GPa. Each 1% of volume changes a by 0.08% and c by 0.84%.", "The integral of the spin density's size, which is 0.37 μB per atom, changes by −2.29% when squeezed and by +2.05% when stretched, so d ln m/d ln V is 1.09.", "The remaining notes are on the crystal's structure and ground state.", "The crystal lies 80 meV per atom above another structure of this formula, one built by analogy with a form of ThNiSn, in space group F-43m."]}, "run_times": {"this_property": ["r²SCAN relaxation in a fixed cell, 6 runs (12 atoms, 350 k-points, spin-polarised): from 72 s (1 step) to 6.1 min (4 steps) on 16 vCPUs, summing to 21 min."]}}